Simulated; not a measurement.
{"formula": "Sr2Au4Zn3Ge", "space_group": "P-4m2", "property": "plasma frequency and Fermi velocity", "method": {"name": "r²SCAN", "program": "The DFT code and BoltzTraP2 26.3.1", "known_error": "In our tests on 28 metals, its plasma frequencies missed the measured ones by 13% in the median and were mostly too high, most of all in the magnets Fe and FeSn, at 1.7 and 2.6 times the measured."}, "notes": ["BoltzTraP2 interpolated the bands from 252 irreducible k-points. The sums over the Fermi surface are at 300 K, without spin–orbit coupling. The plasma frequency is Drude's, unscreened. All electrons are taken to have one mean free path λ, which isn't calculated. Correlations that make electrons heavier are left out."], "structure": {"cell": {"a": 4.573, "c": 10.165}, "sites": [["Sr", "2g", 0, 0.5, 0.2493], ["Au", "1a", 0, 0, 0], ["Au", "1b", 0.5, 0.5, 0], ["Au", "2g", 0, 0.5, 0.6259], ["Zn", "1c", 0.5, 0.5, 0.5], ["Zn", "2g", 0, 0.5, 0.877], ["Ge", "1d", 0, 0, 0.5]], "relaxed_in": "r²SCAN", "starting_structure": "a calculated one from the Alexandria database"}, "values": {"plasma_frequency_eV": 4.18, "rms_fermi_velocity_1e5_m_per_s": 6.65, "resistivity_times_mean_free_path_1e-16_ohm_m2": 20.3, "lowest_plasma_frequency_eV": 2.69, "highest_plasma_frequency_eV": 4.75, "resistivity_times_mean_free_path_along_best_axis_1e-16_ohm_m2": 15.6, "resistivity_times_mean_free_path_along_worst_axis_1e-16_ohm_m2": 50.2}, "ground_state": {"method": "r²SCAN", "program": "dft", "energy_above_hull_meV_per_atom": 34, "magnetic_order": "none"}, "notes_on_the_results": {"notes": ["The plasma frequency is 4.75 eV in the ab plane and 2.69 along c, with a root mean square of 4.18. On their own k-mesh, these sums have 0.32 states per eV and atom at the Fermi level.", "The resistivity times λ is 15.6 × 10⁻¹⁶ Ω m² in the ab plane and 50.2 along c, with a harmonic mean of 20.3."]}, "run_times": {"this_property": ["r²SCAN single point with band energies (10 atoms, 216 k-points, bands at 50 k-points): 32 s on 4 vCPUs (AMD EPYC).", "r²SCAN single point with band energies, 4 runs (10 atoms, 216 k-points): from 18 s (bands at 105 k-points) to 37 s (bands at 320 k-points) on 16 vCPUs (AMD EPYC), summing to 1.9 min.", "BoltzTraP2, band interpolation and Boltzmann transport, 3 runs (10 atoms, 8 bands): from 5 s (50 irreducible k-points) to 6 s (252 irreducible k-points) on 4 vCPUs (AMD EPYC), summing to 17 s.", "Together these used 33 vCPU-minutes."]}}